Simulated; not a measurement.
{"formula": "Sr5ZrTi4O15", "space_group": "Cmmm", "property": "effective masses", "method": {"name": "r²SCAN without spin–orbit coupling or phonons, as the bare bands' conductivity masses, averaged over each edge's carriers at 300 K", "program": "The DFT code and BoltzTraP2 26.3.1", "known_error": "In our tests against HSE06 with spin–orbit coupling, r²SCAN's mean masses were 8% off for the electrons of 12 semiconductors and 13% off for the holes of nine, which were mostly too light."}, "notes": ["A carrier's mass is the harmonic mean over directions.", "The distance to the next band is the least at one k-point, among the states within 0.1 eV of the edge.", "The calculated cell is nearly 5 copies of a smaller one. That folds the bands, so the next band can be the same one, brought from another wavevector.", "The remaining notes are on the crystal's structure and ground state.", "The gap in r²SCAN is typically 20 to 30% too narrow, by our tests."], "caution": "The crystal's structure or ground state is in some doubt; see the notes after the results.", "structure": {"cell": {"a": 5.585, "b": 27.942, "c": 3.973}, "sites": [["Sr", "2a", 0, 0, 0], ["Sr", "4i", 0, 0.2008, 0], ["Sr", "4i", 0, 0.3952, 0], ["Zr", "2c", 0.5, 0, 0.5], ["Ti", "4j", 0, 0.1025, 0.5], ["Ti", "4j", 0, 0.2989, 0.5], ["O", "2b", 0.5, 0, 0], ["O", "4f", 0.25, 0.25, 0.5], ["O", "4i", 0, 0.104, 0], ["O", "4i", 0, 0.299, 0], ["O", "8q", 0.2395, 0.0528, 0.5], ["O", "8q", 0.247, 0.3484, 0.5]], "relaxed_in": "r²SCAN", "starting_structure": "a calculated one from the Materials Project"}, "values": {"electron_mass_mₑ": 0.94, "electron_masses_by_direction_mₑ": {"along c": 0.64, "along a": 1.2, "along b": 1.3}, "electron_density_of_states_mass_mₑ": 2.4, "effective_density_of_conduction_states_at_300_K_per_cm3": 9.3e+19, "distance_to_the_next_conduction_band_eV": 0.0, "hole_mass_mₑ": 2.3, "hole_masses_by_direction_mₑ": {"along c": 1.6, "along a": 2.6, "along b": 3.5}, "hole_density_of_states_mass_mₑ": 3.9, "effective_density_of_valence_states_at_300_K_per_cm3": 1.9e+20, "distance_to_the_next_valence_band_eV": 0.0}, "ground_state": {"method": "r²SCAN", "program": "dft", "energy_above_hull_meV_per_atom": 22, "magnetic_order": "none"}, "notes_on_the_results": {"notes": ["The remaining notes are on the crystal's structure and ground state.", "Another structure of this formula, one from the Materials Project in space group R-3m, lies 7 meV per atom below the crystal."]}, "run_times": {"this_property": ["r²SCAN single point with band energies, 6 runs (25 atoms, 30 k-points): from 13 s (bands at 47 k-points) to 48 s (bands at 320 k-points) on 16 vCPUs (AMD EPYC), summing to 3.3 min.", "BoltzTraP2, band interpolation and Boltzmann transport (25 atoms, 11 bands, 636 irreducible k-points): 28 s on 4 vCPUs (AMD EPYC).", "Together these used 55 vCPU-minutes."]}}